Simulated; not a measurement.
{"formula": "PdAuBi", "space_group": "Cmcm", "property": "electric field gradients and quadrupole couplings", "method": {"name": "r²SCAN", "program": "dft", "known_error": "In our tests on 74 crystals, 83 quadrupole couplings of various elements lay typically 10% from the measured ones, and within 25% four times in five, though small ones can be far off."}, "notes": ["Spin–orbit coupling is left out, which can move the gradients at and beside Au and Bi. In our tests it moved some heavy elements' by next to nothing, and Bi's in Bi₂Se₃ by over half."], "caution": "Some of these results are doubtful; see the notes after them.", "structure": {"cell": {"a": 3.934, "b": 11.29, "c": 5.591}, "sites": [["Pd", "4c", 0, 0.3723, 0.25], ["Au", "4a", 0, 0, 0], ["Bi", "4c", 0, 0.6961, 0.25]], "relaxed_in": "r²SCAN", "starting_structure": "a calculated one from the Alexandria database"}, "values": {"sites": null}, "ground_state": {"method": "r²SCAN", "program": "dft", "energy_above_hull_meV_per_atom": 50, "magnetic_order": "none"}, "notes_on_the_results": {"notes": ["The gradients are for atoms at rest. Vzz is the tensor's principal value of largest size, in 10²¹ V/m², and η its asymmetry. C_Q is the size of eQVzz/h, for ²⁰⁹Bi, which has spin 9/2 and Q = −422 mb (arXiv:2503.19488). None is given as a value, since a gradient at Bi didn't settle.", "The gradient at Bi didn't settle, since its Vzz of about +2.52 changes by 0.64 on a coarser mesh of k-points.", "Vzz at other sites: Pd −2.41, Au −22.5.", "At another element's site that isn't called unsure, a coarser mesh of k-points may change the gradient by up to a quarter, or by 0.04 × 10²¹ V/m² where it is small.", "The remaining notes are on the crystal's structure and ground state.", "The crystal's relaxation moved far from the starting structure."]}, "run_times": {"this_property": ["r²SCAN single point with electric field gradients (6 atoms, 3,300 k-points, 800 eV cutoff): 54 s on 16 vCPUs (AMD EPYC).", "r²SCAN single point with electric field gradients (6 atoms, 1,536 k-points, 800 eV cutoff): 78 s on 4 vCPUs (AMD EPYC).", "Together these used 20 vCPU-minutes."]}}